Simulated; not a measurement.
{"formula": "ZrNI", "space_group": "R-3m", "property": "lattice thermal conductivity", "of": {"temperature_K": 300}, "method": {"name": "the phonons' Boltzmann equation with three-phonon, four-phonon and isotope scattering, and wave-like tunnelling between branches, on forces from r²SCAN+rVV10", "program": "The DFT code, phono3py 4.13 and FourPhonon 1.3, with our own scripts for the force constants", "known_error": "In our test of r²SCAN+rVV10 near 300 K on 14 crystals of layers or chains, and none of molecules, it was typically a factor of 1.4 from the measured value, and mostly too high."}, "notes": ["The conductivity is a mean over directions, for the perfect lattice as it is at 0 K, whether or not that survives to this temperature.", "The force constants were fitted to the forces in 124 randomly displaced supercells, with Born charges found by perturbation theory with r²SCAN.", "Across weak bonds the value is the least sure: in three layered crystals, other random supercells moved it by 11 to 24%, and the ratio of the best direction to the worst by up to 37%.", "The strongest bonds set the cubic forces' share, which says little of a loosely held atom.", "The carriers' medians are weighted by the heat that each mode carries, and that of the free path needn't be the product of the other two. These medians follow whichever modes still carry the heat, so more scattering can raise them.", "The carriers' speed along a direction is only its part that way, and the figures that name no direction are of the mean.", "Branches are counted from the lowest at each wavevector.", "The phonons' mesh has 2,025 wavevectors, and a listed mode's share of the heat is that of all its equivalent wavevectors together. The modes nearest Γ also stand for the longer waves that the mesh misses, so their shares, and those of the lowest frequencies, depend on the mesh.", "Tunnelling between branches is in the conductivity, and is left out of the shares of the heat and of the medians.", "The grains' walls are taken to scatter every phonon. The values by axis within one grain include tunnelling.", "The crystal is taken as perfectly ordered, and any mixing of its elements on one kind of site, as in a solid solution, would usually lower the conductivity, and greatly if their masses differ widely.", "Wavevectors q are in the reciprocal axes of the conventional cell.", "The values leave out spin–orbit coupling.", "The remaining notes are on the crystal's structure and ground state.", "A real form can lie above another if it is made at high pressure or temperature. DFT can also misrank two forms, as r²SCAN puts rutile above anatase, and hcp Co above bcc.", "With spin–orbit coupling a gap in r²SCAN+rVV10 is usually too narrow, so it needn't be nearer the real one than the gap without."], "caution": "Some of these results are doubtful; see the notes after them.", "structure": {"cell": {"a": 3.724, "c": 31.555}, "sites": [["Zr", "6c", 0, 0, 0.207], ["N", "6c", 0, 0, 0.1392], ["I", "6c", 0, 0, 0.3899]], "relaxed_in": "r²SCAN+rVV10", "starting_structure": "a calculated one from the Materials Project"}, "values": {"conductivity_W_per_m_K": 11, "conductivity_by_axis_W_per_m_K": {"a": 16, "b": 16, "c": 1.7}, "isotopically_pure_conductivity_W_per_m_K": 11, "conductivity_in_100_nm_grains_W_per_m_K": 6.4, "conductivity_by_axis_within_one_100_nm_grain_W_per_m_K": {"a": 9.4, "b": 9.4, "c": 0.5}, "frequency_below_which_heat_is_carried_in_100_nm_grains_cm-1": {"50%": 83, "90%": 164}, "percent_of_heat_by_the_lowest_three_branches_in_100_nm_grains": 56, "lattice_thermal_diffusivity_mm2_per_s": 6.7, "isochoric_heat_capacity_MJ_per_m3_K": 1.65, "heat_carriers": {"median_free_path_nm": 71, "median_speed_km_per_s": 2.6, "median_lifetime_ps": 22, "percent_of_heat_capacity_that_carries_half_the_heat": 2.0}, "heat_carriers_along_the_best_direction": {"median_speed_km_per_s": 2.2, "median_lifetime_ps": 21, "percent_of_heat_capacity_that_carries_half_the_heat": 1.4}, "heat_carriers_along_the_worst_direction": {"median_speed_km_per_s": 1.7, "median_lifetime_ps": 150, "percent_of_heat_capacity_that_carries_half_the_heat": 0.03}, "frequency_below_which_heat_is_carried_cm-1": {"50%": 59, "90%": 140}, "percent_of_heat_by_frequency_cm-1": {"0 to 20": 7, "20 to 40": 31, "40 to 60": 15, "60 to 80": 11, "80 to 100": 10, "100 to 120": 11, "120 to 140": 7, "140 to 160": 3, "160 to 180": 1, "180 to 200": 1, "over 200": 5}, "percent_of_heat_by_branch": {"1": 23, "2": 21, "3": 27, "4": 4, "5": 6, "6": 5, "7 to 18": 15}, "modes_that_carry_the_most_heat": [{"branch": 3, "at": "q = (1/15, 0, 0)", "equivalent_wavevectors": 6, "frequency_cm-1": 35, "speed_km_per_s": 5.0, "lifetime_ps": 49, "percent_of_heat": 2.5}, {"branch": 3, "at": "q = (0, 0, 1/3)", "equivalent_wavevectors": 2, "frequency_cm-1": 10, "speed_km_per_s": 2.8, "lifetime_ps": 890, "percent_of_heat": 2.1}, {"branch": 2, "at": "q = (1/15, 0, 0)", "equivalent_wavevectors": 6, "frequency_cm-1": 20, "speed_km_per_s": 2.9, "lifetime_ps": 120, "percent_of_heat": 2.1}, {"branch": 3, "at": "q = (1/15, 0, 1/3)", "equivalent_wavevectors": 6, "frequency_cm-1": 36, "speed_km_per_s": 4.9, "lifetime_ps": 50, "percent_of_heat": 2.0}, {"branch": 3, "at": "q = (0, 1/15, 1/3)", "equivalent_wavevectors": 6, "frequency_cm-1": 35, "speed_km_per_s": 4.9, "lifetime_ps": 48, "percent_of_heat": 1.9}, {"branch": 1, "at": "q = (1/15, 0, 0)", "equivalent_wavevectors": 6, "frequency_cm-1": 13, "speed_km_per_s": 2.4, "lifetime_ps": 150, "percent_of_heat": 1.8}, {"branch": 2, "at": "q = (0, 1/15, 1/3)", "equivalent_wavevectors": 6, "frequency_cm-1": 21, "speed_km_per_s": 2.8, "lifetime_ps": 120, "percent_of_heat": 1.6}, {"branch": 2, "at": "q = (1/15, 0, 1/3)", "equivalent_wavevectors": 6, "frequency_cm-1": 20, "speed_km_per_s": 2.8, "lifetime_ps": 110, "percent_of_heat": 1.5}], "heat_capacity_weighted_anharmonic_linewidth_percent_of_frequency": 1.3, "cubic_forces_at_classical_thermal_displacements_percent_of_harmonic": 13, "four_phonon_percent_of_heat_carrying_phonons_scattering": 4, "tunnelling_percent_of_conductivity": 1}, "ground_state": {"method": "r²SCAN+rVV10", "program": "dft", "energy_above_hull_meV_per_atom": 13, "magnetic_order": "none"}, "notes_on_the_results": {"notes": ["The conductivity would be 6% higher without four-phonon scattering, and 8% lower in the relaxation-time approximation.", "Our own correction for the longest sound waves, which phono3py's mesh samples poorly, gives 8% of the conductivity.", "By the fitted force constants, the lowest optical mode at Γ is 65 cm⁻¹, moving the atoms mostly perpendicular to c, with 97% of its kinetic energy on I; and the lowest mode of the waves that double the cell, at q = (0, 0, 3/2), is 13 cm⁻¹, moving the atoms mostly perpendicular to c, with 54% of its kinetic energy on I and 40% on Zr. Under 40 cm⁻¹ the fit can be off by tens of cm⁻¹, and can hide a weak instability. A mode can be low because its atoms are heavy, so these shares needn't show which atom is held most loosely.", "A separate calculation of its harmonic spectrum, by frozen waves, found no imaginary mode at its own wavevectors.", "The remaining notes are on the crystal's structure and ground state.", "The crystal lies 13 meV per atom above another structure of this formula, one from the Materials Project in space group Pmmn.", "At its size, the gap in r²SCAN+rVV10 is typically 20 to 40% too narrow, by our tests, and can be under half the real one."]}, "run_times": {"this_property": ["Drawing of randomly displaced supercells: 2 s on 4 vCPUs (AMD EPYC).", "r²SCAN+rVV10 single point, 92 runs: from 5 s (24 atoms, 18 k-points) to 17 s (30 atoms, 24 k-points) on 16 vCPUs (AMD EPYC), summing to 15 min.", "r²SCAN+rVV10 single point, 36 runs: from 12 s (18 atoms, 18 k-points) to 23 s (24 atoms, 15 k-points) on 4 vCPUs (AMD EPYC), summing to 9.8 min.", "r²SCAN DFPT permittivity and Born charges with their ground state (6 atoms, 128 k-points, further k-points of its own for the field's response): 45 s on 4 vCPUs (AMD EPYC).", "phono3py and FourPhonon, phonon Boltzmann transport with three-phonon scattering and randomly sampled four-phonon processes, after a fit of force constants to given forces (6 atoms, 2,025 three-phonon q-points): 3.1 min on 16 vCPUs (AMD EPYC).", "Together these used 5.4 vCPU-hours."]}}